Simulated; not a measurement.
{"molecule": "AsI", "what": "The cross section and rate for the ionisation of arsenic monoiodide by electrons, with its polarisability, in the gas", "formula": "AsI", "about": "Each species is calculated as one molecule in vacuum, in its lowest form found. Molecules are chosen to fill series, and some have never been made.", "series": ["The ions of MI, in the gas", "The ions of AsX, in the gas", "The ions of AsOₙI, in the gas", "The ions of AsHₙI, in the gas", "The ions of AsIₙ, in the gas"], "method": {"structure": "The lowest form found of the neutral, a triplet, from starts that the learned potential OrbMol-v2 proposed. It was relaxed in ωB97X-D3(BJ), in PySCF.", "cross_section": "The binary-encounter-Bethe (BEB) model of Kim and Rudd (Phys. Rev. A 50, 3954), a formula with no fitted constant, on the binding and kinetic energies of Hartree–Fock orbitals from PySCF 2.15.1. Those are in def2-TZVP. The level with the largest share (86%) of the orbital that ωB97X-D3(BJ)'s ion lacks is moved to ωB97M-V's vertical ionisation energy, as is any that lies above that, and the others keep Hartree–Fock's energies, which are often too deep. The rates depend strongly on those levels, so they're rougher than the peak. It's the total over all the ions that a collision gives, but leaves out excitation followed by autoionisation. Orbitals of like energies are listed together. Atoms beyond Ne have that basis uncontracted, and SBKJC core potentials, after Huo and Kim (Chem. Phys. Lett. 319, 576). Ionisation from those cores is left out.", "on_G₀W₀'s_levels": "The same sum, on ωB97X-D3(BJ)'s orbitals in that basis, with their binding energies from PySCF's G₀W₀ (density-fitted, by analytic continuation), and with no level moved. Each estimates a band of the photoelectron spectrum, without spin–orbit coupling, though beyond about 20 eV a real band often breaks up into satellites. Levels that DFT puts deeper than 40 eV only keep DFT's energies, and are marked so. A level's make-up is Löwdin's, in the free atoms' orbitals. Each spin has levels of its own, which only roughly stand for the ion's multiplets.", "dipole_and_polarisability": "ωB97M-V without its VV10 term, in PySCF, with all electrons in x2c-TZVPPall and diffuse functions. The polarisability is the electronic part alone, from the dipole in small static fields."}, "checks_against_measurements": ["On 13 measured peak cross sections of main-group molecules (etchants, CO2 and halides of Si, Ga, Ge and Sn), BEB on Hartree–Fock's levels is off by a mean of 1.54 Å² (20.6%), and it misses the limits that were set beforehand (20% in values, 50% in their differences, and 85% of those with the right sign). Its mean signed error is -9.8%, and its largest is 3.71 Å². Its differences between related molecules are 38% off, and 10 of the 11 that are clearly not zero have the right sign. On those 13, BEB on G₀W₀'s levels is off by 22.7%, and misses the limits too. On 7 more (alcohols, oxides of nitrogen and C2H2), which are too few to judge, the two are off by 12.5% and 20.6%, or 16.1% and 19.5% with a rough value for SiMe4.", "The rates, and the cross sections away from the peak, aren't checked.", "On 240 measured photoelectron bands up to 20 eV, of 50 small closed-shell molecules with no metal (matched in order), G₀W₀ is off by a mean of 0.24 eV (1.6%) and at most 1.0 eV, which passes the limit of 3% that was set beforehand. On 58 measured first bands of closed shells, many with heavy atoms, G₀W₀ is off by a mean of 0.15 eV (1.3%) and at most 0.5 eV, which passes the limit of 3% that was set beforehand. Radicals' aren't checked.", "On 16 measured polarisabilities (of hydrides, halides, three metallocenes and OsO4), ωB97M-V is off by a mean of 0.31 Å³ (3.6%), which passes the limit of 6% that was set beforehand, as do its trends. It had no case like this one, so this counts as unchecked."], "vertical_ionisation_energy_eV": {"ωB97M-V": 8.49, "PBE0-D3(BJ)": 8.5, "r²SCAN-D4": 8.51, "B2GP-PLYP-D3(BJ)": 8.37, "CCSD(T)": 8.37}, "Hartree–Fock_orbitals_[binding_eV,kinetic_eV,electrons]": [[9.1, 14.6, 2, "moved to the ionisation energy"], [10.4, 12.4, 2], [11.2, 13.8, 1], [11.8, 12.0, 2], [11.8, 13.9, 1], [17.6, 11.0, 1], [21.4, 11.5, 1], [24.8, 9.6, 1], [25.7, 9.0, 1]], "BEB_cross_section_Å²": {"10 eV": 0.457, "12 eV": 1.42, "15 eV": 3.44, "20 eV": 5.87, "30 eV": 8.45, "50 eV": 9.68, "70 eV": 9.38, "100 eV": 8.46, "200 eV": 6.03, "500 eV": 3.26, "1000 eV": 1.91}, "its_peak": {"eV": 52, "Å²": 9.68}, "BEB_rate_coefficient_for_Maxwellian_electrons_m³_per_s": {"kT = 2 eV": {"value": 7.2e-16, "with_the_methods'_highest_and_lowest_ionisation_energies": [7.1e-16, 7.6e-16]}, "kT = 3 eV": {"value": 4.5e-15, "with_the_methods'_highest_and_lowest_ionisation_energies": [4.5e-15, 4.7e-15]}, "kT = 5 eV": {"value": 2.3e-14, "with_the_methods'_highest_and_lowest_ionisation_energies": [2.3e-14, 2.4e-14]}, "kT = 10 eV": {"value": 9.3e-14, "with_the_methods'_highest_and_lowest_ionisation_energies": [9.2e-14, 9.4e-14]}}, "on_G₀W₀'s_levels": {"G₀W₀_levels_[binding_eV,kinetic_eV,electrons,make-up]": [[8.7, 14.8, 2, "66% As 4p, 34% I 5p"], [10.3, 12.4, 2, "91% I 5p"], [11.1, 12.1, 2, "66% I 5p, 33% As 4p"], [11.1, 14.0, 1, "50% I 5p, 34% As 4p"], [11.7, 14.1, 1, "52% I 5p, 36% As 4p"], [17.0, 11.2, 1, "70% As 4s"], [18.7, 11.6, 1, "66% As 4s, 24% I 5s"], [22.1, 9.5, 2, "74% I 5s"]], "BEB_cross_section_Å²": {"10 eV": 0.351, "12 eV": 1.45, "15 eV": 3.53, "20 eV": 6.05, "30 eV": 8.82, "50 eV": 10.1, "70 eV": 9.75, "100 eV": 8.78, "200 eV": 6.25, "500 eV": 3.37, "1000 eV": 1.97}, "its_peak": {"eV": 51, "Å²": 10.1}, "BEB_rate_coefficient_for_Maxwellian_electrons_m³_per_s": {"kT = 2 eV": 6.9e-16, "kT = 3 eV": 4.5e-15, "kT = 5 eV": 2.3e-14, "kT = 10 eV": 9.6e-14}, "agreement": "Its first level, at 8.74 eV, is within 1% of ωB97M-V's vertical ionisation energy without its spin–orbit shift. Its peak is 4% above that on Hartree–Fock's levels, and its rate at kT = 3 eV is within 1% of theirs."}, "in_ωB97M-V": {"dipole_moment_D": 0.81, "mean_polarisability_Å³": 10.0}, "atoms_in_ωB97X-D3(BJ)_Å": "As 0.000 0.000 0.000; I -2.236 -0.860 0.566", "run_times": ["ωB97X-D3(BJ) relaxations of a neutral species, with its vibrations, and its single points in four functionals and with spin–orbit coupling, and its ions at that structure, its Hartree–Fock orbitals and its dipole in small fields, in PySCF (2 atoms): 227 s on 4 vCPUs (Intel Xeon).", "ωB97X-D3(BJ) single points of a neutral and its cation, with the neutral's Hartree–Fock orbitals and G0W0 levels, in PySCF (2 atoms): 32 s on 4 vCPUs (AMD EPYC)."]}